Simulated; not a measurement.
{"formula": "KLiYF5", "space_group": "P2_1/c", "property": "electronic permittivity and Born charges", "method": {"name": "HSE06 perturbation theory, with the ions held, on the structure from r²SCAN", "program": "dft", "known_error": "In our tests of HSE06 on 19 crystals without moments, the electronic permittivity was typically 2% from the measured one, and at worst 35% too low."}, "notes": ["The indices and the reflectance, at normal incidence, hold well below the gap and above the vibrations, and the polarisability is by Clausius and Mossotti's relation. A single permittivity is a mean over directions, and the single index and the reflectance follow from the mean electronic permittivity. The principal indices are listed lowest first, and the birefringence is their spread.", "Tensors have x along a and y in the plane of a and b, and a Born tensor is that of the atom at its site's listed position, with a row for each direction of the field. An element's sites are numbered in the structure's order.", "The structure's stability wasn't tested in HSE06.", "The remaining notes are on the crystal's structure and ground state.", "The gap of a halide in r²SCAN is typically 25 to 35% too narrow, by our tests."], "values": {"electronic_permittivity": 2.08, "refractive_index": 1.44, "principal_refractive_indices": [1.434, 1.443, 1.447], "birefringence": 0.013, "reflectance_below_the_gap": 0.033, "electronic_polarisability_Å3_per_formula_unit": 6.83, "electronic_permittivity_tensor": [[2.08, 0, 0], [0, 2.06, 0], [0, 0, 2.09]], "born_charges_e": [{"site": "K", "mean": 1.19, "tensor": [[1.21, 0.03, -0.01], [0.02, 1.21, 0.01], [-0.02, 0, 1.17]]}, {"site": "Li", "mean": 1.04, "tensor": [[0.94, -0.02, -0.01], [-0.05, 1.18, 0.05], [0.01, 0.02, 1.01]]}, {"site": "Y", "mean": 3.5, "tensor": [[3.58, 0.01, 0.05], [0.01, 3.24, -0.07], [0.06, -0.06, 3.68]]}, {"site": "F1", "mean": -1.18, "tensor": [[-1.4, 0, -0.28], [0.01, -0.76, 0.02], [-0.27, -0.01, -1.37]]}, {"site": "F2", "mean": -1.11, "tensor": [[-0.93, 0.07, 0.03], [0.06, -1.42, -0.03], [0.04, -0.01, -0.97]]}, {"site": "F3", "mean": -1.12, "tensor": [[-0.94, 0.1, 0.02], [0.09, -1.48, -0.15], [0, -0.13, -0.94]]}, {"site": "F4", "mean": -1.18, "tensor": [[-1.14, 0.08, -0.15], [0.07, -0.85, 0], [-0.17, 0.02, -1.55]]}, {"site": "F5", "mean": -1.15, "tensor": [[-1.32, -0.01, 0.34], [0, -1.11, 0.06], [0.35, 0.08, -1.02]]}]}, "structure": {"cell": {"a": 6.447, "b": 11.697, "c": 6.269, "beta": 113.58}, "sites": [["K", "4e", 0.0551, 0.1508, 0.0408], ["Li", "4e", 0.4394, 0.745, 0.5391], ["Y", "4e", 0.3176, 0.5026, 0.18], ["F", "4e", 0.044, 0.5095, 0.8249], ["F", "4e", 0.276, 0.6966, 0.2218], ["F", "4e", 0.2908, 0.175, 0.7834], ["F", "4e", 0.3345, 0.5331, 0.549], ["F", "4e", 0.4619, 0.1058, 0.4627]], "relaxed_in": "r²SCAN", "starting_structure": "a measured one from the Crystallography Open Database"}, "ground_state": {"method": "r²SCAN", "program": "dft", "energy_above_hull_meV_per_atom": 0, "magnetic_order": "none"}, "run_times": {"this_property": ["HSE06 single point (32 atoms, 8 k-points): 13 s on 16 vCPUs (AMD EPYC).", "HSE06 DFPT permittivity and Born charges with their ground state (32 atoms, 8 k-points, further k-points of its own for the field's response): 1.7 min on 16 vCPUs (AMD EPYC).", "Together these used 31 vCPU-minutes."]}}